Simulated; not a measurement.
{"formula": "Sc2W3O12", "space_group": "Pbcn", "property": "point defect", "of": {"defect": "Sc on W's site", "site": ["W", "8d", 0.1444, 0.3959, 0.3809]}, "method": {"name": "HSE06 supercell at one k-point, with the atoms held where r²SCAN left them after a search in PBEsol, and corrected for its size", "program": "VASP 6.6.1, with our DFT code for the band gap and the permittivities, and pydefect 0.10.1 for the correction", "known_error": "This sort of defect wasn't checked systematically, but donors' levels deeper than 0.1 eV were 0.3 eV from measured ones on average, and anion vacancies' 0.5 eV."}, "notes": ["VASP then ran HSE06 on seven of the defect's structures and on the perfect cell, with the atoms held. Those are the states that were stable in r²SCAN or might become so, with any other spin that lay lowest in PBEsol but that neither of the two could hold, and the hybrid hasn't tested any other charge. The valence-band top is the perfect cell's highest level, moved by r²SCAN's step from its k-point to the true top, and the gap of 5.7 eV is HSE06's by our DFT code. These values leave out spin–orbit coupling, which hardly changes the ground state's gap.", "Where Sc has a partly filled d or f shell, its levels are less sure, since its structures and spins come from semilocal functionals, and a hybrid too can misplace such a shell.", "The remaining notes are on the crystal's structure and ground state.", "In a wide-gap oxide of Ti, V, Nb, Ta, Mo or W, the gap in r²SCAN is typically 0 to 15% below the measured edge of absorption, by our tests."], "caution": "Some of these results are doubtful; see the notes after them.", "structure": {"cell": {"a": 13.365, "b": 9.621, "c": 9.718}, "sites": [["Sc", "8d", 0.119, 0.2493, 0.0342], ["W", "4c", 0, 0.9755, 0.25], ["W", "8d", 0.1444, 0.3959, 0.3809], ["O", "8d", 0.0275, 0.3216, 0.4247], ["O", "8d", 0.0604, 0.1301, 0.8742], ["O", "8d", 0.0904, 0.0828, 0.1689], ["O", "8d", 0.1397, 0.4219, 0.9081], ["O", "8d", 0.1692, 0.3634, 0.2044], ["O", "8d", 0.2392, 0.3212, 0.4853]], "relaxed_in": "r²SCAN", "starting_structure": "a measured one from the Crystallography Open Database"}, "values": {"host_band_gap_eV": 5.75, "stable_charges": [3, 2, 1, 0, -1, -3], "transition_levels": [{"charges": "+3/+2", "above_valence_band_eV": 0.56, "below_conduction_band_eV": 5.19}, {"charges": "+2/+1", "above_valence_band_eV": 2.09, "below_conduction_band_eV": 3.66}, {"charges": "+1/0", "above_valence_band_eV": 2.42, "below_conduction_band_eV": 3.32}, {"charges": "0/-1", "above_valence_band_eV": 3.15, "below_conduction_band_eV": 2.6}, {"charges": "-1/-3", "above_valence_band_eV": 3.35, "below_conduction_band_eV": 2.39}]}, "ground_state": {"method": "r²SCAN", "program": "our DFT code", "energy_above_hull_meV_per_atom": 0, "magnetic_order": "none"}, "notes_on_the_results": {"notes": ["Charges from +3 to −3 were calculated, in a supercell of 68 atoms whose images lie 9.6 Å apart. There, at one mean-value k-point, away from Γ, VASP relaxed 31 defect structures with PBEsol, and then, with r²SCAN, the best at each charge that the defect held. A relaxation stops, often at its first step in the second functional, once it is predicted to gain under 4 meV more in the first or 8 meV in the second, and that gain is counted. One that runs out of steps may have up to 50 meV left. The size correction (after Kumagai and Oba) uses a static permittivity of 7.2 to 7.7 by axis. Of two sites it is on the one that is lowest at a charge of −3, by 0.36 eV in PBEsol. Its other charges were started only there, and on another site its levels may differ.", "As the Fermi level rises through the gap, the defect's charge goes from +3 to +2, then +1, then 0, then −1, then −3. (+3/+2) lies 0.56 eV above the valence-band top and 5.19 eV below the conduction-band bottom. (+2/+1) lies 2.09 eV above the valence-band top and 3.66 eV below the conduction-band bottom. (+1/0) lies 2.42 eV above the valence-band top and 3.32 eV below the conduction-band bottom. (0/−1) lies 3.15 eV above the valence-band top and 2.60 eV below the conduction-band bottom. (−1/−3) lies 3.35 eV above the valence-band top and 2.39 eV below the conduction-band bottom. It takes more than one electron at once (negative U), and there the charge −2 lies 0.23 eV higher.", "Counting from the valence-band top, the study from r²SCAN's energies, in the same gap, has (+3/+2) at 0.54 eV; (+2/+1) at 2.08 eV; (+1/0) at 2.15 eV; (0/−1) at 3.05 eV; (−1/−3) at 3.23 eV.", "At a charge of −3, it has 4 O at 1.97 Å, where W had 4 O at 1.77 Å. At a charge of −1, it has 4 O at 1.88 to 2.11 Å, where W had 4 O at 1.77 Å, and lies 1.6 Å off the site, and one O atom has moved 2.6 Å off its site, and two O have formed a bond of 1.50 Å. At a charge of 0, with one unpaired electron and 93% of the atoms' spin on two O, it has 5 O at 1.84 to 2.20 Å, where W had 4 O at 1.77 Å, and lies 1.8 Å off the site, and one O atom has moved 2.7 Å off its site, and two O have formed a bond of 1.38 Å. At a charge of +1, it has 3 O at 1.80 to 2.11 Å, where W had 4 O at 1.77 Å (of which 1 O is now 2.39 Å away), and lies 1.9 Å off the site, and one O atom has moved 2.1 Å off its site, and two O have formed a bond of 1.44 Å. At a charge of +2, with one unpaired electron and 94% of the atoms' spin on three O, it has 1 O at 1.77 Å, where W had 4 O at 1.77 Å (of which 3 O are now 2.19 to 2.72 Å away), and lies 2.0 Å off the site, and one O atom has moved 2.4 Å off its site, and two O have formed a bond of 1.35 Å.", "At a charge of 0, HSE06 leaves a force of 1.7 eV/Å, net of any in the perfect cell, on an atom, so that state might gain up to some tenths of an eV by relaxing.", "At a charge of +2 it has moved so far that it is really an interstitial beside a vacancy. This Sc has no valence electron left to give once the defect's charge is −3, so at −1 and +1 the further holes are on the host's atoms. Only the nearest neighbours are listed, so longer bonds may be left out.", "In r²SCAN another spin lay about as low at a charge of +1. The hybrid may not have been run with that spin, so such a charge may be more stable than it seems here.", "In the study in r²SCAN, the last hole at a charge of +3 is bound hardly more deeply, if at all, than one that traps itself in the perfect crystal, which gains 0.59 eV with its self-interaction avoided. So it may belong or pass to the host, and that charge may not be stable. In such a compound of W, HSE06's gap may be too wide as well as too narrow, and the levels' depths err with it."]}, "run_times": {"this_property": ["Our DFT code, r²SCAN single point (68 atoms, 8 k-points): 11 s on 16 vCPUs (AMD EPYC).", "Our DFT code, HSE06 single point with band energies (68 atoms, 4 k-points, bands at 3 k-points): 7.9 min on 32 vCPUs (Intel Xeon).", "Our DFT code, r²SCAN single point with band energies (68 atoms, 3×3×3 k-mesh, bands at 4 k-points): 22 s on 16 vCPUs (AMD EPYC).", "Our DFT code, r²SCAN DFPT Γ-point phonons, permittivity and Born charges with their ground state (68 atoms, 8 k-points, further k-points of its own for the field's response): 5.4 min on 16 vCPUs (AMD EPYC).", "pydefect, finite-size charge corrections, 41 runs: 1 to 3 s each on 4 vCPUs, summing to 91 s.", "Its runs, timed or not, include those on the perfect crystal, and the semilocal search for the defect's structures."]}}